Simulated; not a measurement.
{"film": "amorphous Ga–Zn oxide (Ga:Zn = 1:2)", "defect": "one H in an oxygen vacancy", "method": "Plane-wave PAW DFT in VASP 6.6.1, with the potentials In_d, Ga_d_GW, Zn, O and H, at 450 eV, in a periodic amorphous cell of about 72 metal atoms, made self-consistent at the one k-point (¼, ¼, ¼). Each run begins with a rough one in PBEsol, which in a charged cell gives a BRMIX warning, as it starts from neutral atoms. Every run is a single point at a structure that r²SCAN relaxed in our DFT code, in a cell that a learned potential had quenched. A defect's structure is a minimum from a search about one site. It needn't be the lowest there, nor its charge the stable one. The cell has one defect for about 100 O, and a uniform background cancels any charge. Its O are matched to the perfect film's by the least movement, which also names any vacant site, and a distance from the defect is from the nearest of that site and its H. r²SCAN and LAK are meta-GGAs, and HSE06 is a screened hybrid. A shift is a core electron's binding energy, as XPS sees it, less its element's mean in the perfect cell. An initial-state shift has no hole, and is that of the depth of r²SCAN's 1s level, for the metals too. A shift with the hole comes from the cost in total energy of taking an electron from one atom's O 1s, In 3d, Ga 2p or Zn 2p shell and out of the cell, while the valence electrons relax, without spin, and the atoms and the other core electrons are held. That cost less the 1s level's depth is set against its mean over eight O, or two atoms of that metal, drawn at random from the perfect cell, and the difference is added to the initial-state shift. A defect's cell is aligned with the perfect one on the levels of the half of the atoms that lie furthest from the defect. The atoms described are any hydroxyl's O, the nearest metal to any H on metal and, where electrons are trapped, the nearby metal or pair of metals whose spheres gain most s electrons in r²SCAN. Beside an H, those must also match the metals that hold the electrons in our DFT code. If that leaves no O or no metal, the most changed one is added, which is that within 4 Å whose 1s level the defect moves most, up or down. In, Ga and Zn count as bonded to O within 2.65, 2.35 and 2.5 Å, and to H within 2.45, 2.2 and 2.25, and H to O within 1.3.", "film's_making": "The film is modelled by 7 cubic, periodic and stoichiometric cells of 156 atoms, with no surface and no hydrogen of their own. A learned potential cooled each from a melt, at 30 K/ps from 1,900 to 700 K, at no pressure. Most compositions were cooled more slowly, but those like this one then tend to crystallise. 1 more of this film's cells was dropped for beginning to crystallise. r²SCAN relaxed the cells to zero pressure, though a cube keeps a shear stress of about 1 GPa, and aged them: it put a vacancy (neutral, and +2) or a proton at each O, or a hydride beside each metal atom, relaxed, undid that and relaxed again, and kept any form that was over 0.04 eV lower with no O–O or metal–metal bond. A wider search can still find lower ones. A sputtered or ALD film isn't made so, and its structure may differ.", "known_errors": "An initial-state shift can have the wrong sign beside a defect: in our first 450 or so defects, r²SCAN's hole added 0.4 to 1.0 eV at a hydroxyl, and took 0.3 to 1.0 eV from a metal with trapped electrons, 0.2 ± 0.1 from a hydride's metal and 0.1 ± 0.2 from an O beside a vacancy. Beside a charged defect that was alone, with no free carriers, the shifts would be roughly 0.2 eV higher for each positive charge and lower for each negative one, which can be 100% of them, and that isn't added. The few drawn atoms leave the zero of the shifts with a hole unsure by about 0.04 eV, or 8% of a shift of 0.5 eV. In five defects' cells, a cutoff of 600 eV or four k-points moved r²SCAN's shifts by at most 0.01 eV, or 2% of their mean size. Between gases, such shifts were within about 5% of those of PySCF with all electrons, though each metal had only two or three gases. No larger cell was tried, and no second code has repeated a film.", "lab_check": "Against hydroxyls' measured O 1s shifts in eight crystalline hydroxides and oxyhydroxides, r²SCAN's were 14% (0.16 eV) off on average, mostly too small, which passes our bar of 25%. LAK's and HSE06's were 12% off. In amorphous InGaZnO₄, ZnGa₂O₄ and ZnAl₂O₄, seven separations of O 1s from a metal's line, less the same in that metal's own oxide, were 92% (0.23 eV) off in r²SCAN, which misses that bar, though the sources themselves scatter by 0.1 to 0.3 eV. The shifts of metal–metal bonds in GaSe and InSe had the right sign and were 33% too small, but are too few for a test. No shift at a vacancy or a hydride was checked.", "series": "XPS shifts: single H atoms in oxygen vacancies in amorphous Ga–Zn oxide (Ga:Zn = 1:2)", "cell": {"name": "cell 5, site 113", "atoms_with_no_defect": "Ga24 Zn48 O84", "side_Å": 12.67, "film's_density_g/cm³": 5.14}, "charge": "−1", "hydrogen_is": "H on metal", "metals_about_the_vacant_site_in_the_perfect_film": "GaZn2", "atoms_within_4_Å_of_the_defect_or_described_below,_by_their_numbers_in_this_cell,_xyz_in_Å": "the vacant site: 1.27 0.52 -1.11; H 155: 0.00 0.00 0.00; Zn 44: 2.69 1.10 -1.23; Zn 32: 0.43 1.46 0.34; Ga 22: 1.14 -0.26 -2.50; O 80: 1.88 2.63 -0.26; Zn 56: 0.18 -2.40 -0.40; Zn 28: -0.46 -0.53 2.36; O 113: -0.43 -1.46 -2.07; O 133: 1.24 0.38 2.23; O 107: -1.89 1.32 -1.23; O 108: -2.09 0.17 1.57; O 141: -0.77 -2.31 1.32; O 105: 1.89 -2.01 0.39; Ga 20: -1.90 -0.28 -2.12; O 92: -0.09 0.74 -3.62; O 128: 3.65 0.28 0.50; Zn 58: -2.44 -1.57 0.58; Ga 14: 2.52 -0.75 1.53; O 131: -0.95 2.76 0.99; Ga 8: -2.50 1.86 0.53; O 98: 4.37 0.49 -2.21; O 153: 2.10 -1.54 -3.59; O 91: 2.19 3.14 -3.15; Zn 65: 0.47 2.59 -3.93; O 139: -3.27 -1.10 -1.13; Zn 64: 4.70 -0.85 -0.81; Zn 49: 3.70 -0.23 -3.91; Zn 37: 1.38 4.35 -1.89", "about_this_form": ["A wider search in r²SCAN has since found a lower form at this site and charge.", "Its H is bonded as at charge +1, and metals nearby trap the two further electrons. Except in Ga-rich films with no In, such forms nearly always lie over their site's form at +1 in HSE06, even with the Fermi level at the conduction edge."], "atoms": [{"line": "O 1s of atom 133", "is": "the most changed O within 4 Å", "neighbours_(and_how_many_O_each_metal_has)": "Ga at 1.85 Å (4 O), Zn at 1.94 Å (4 O), Zn at 1.94 Å (4 O), Zn at 2.32 Å (3 O)", "from_the_defect_Å": 2.58, "in_the_perfect_film": "Ga at 1.88 Å (4 O), Zn at 1.96 Å (4 O), Zn at 1.97 Å (4 O), Zn at 2.17 Å (4 O)", "moved_from_there_Å": 0.35, "initial-state_shift_in_r²SCAN_eV": 0.0, "of_which_the_change_from_the_perfect_film_eV": -0.44, "shift_with_the_hole_eV": {"r²SCAN": -0.08, "LAK": -0.1, "HSE06": -0.1}}, {"line": "Zn 2p of atom 32", "is": "the nearest metal to an H on metal", "neighbours": "O at 1.95, 2.00 and 2.32 Å; H at 1.56 Å; nearest metal Zn at 2.77 Å", "from_the_defect_Å": 1.56, "in_the_perfect_film": "O at 1.90, 1.94, 2.03 and 2.17 Å; nearest metal Zn at 2.80 Å", "moved_from_there_Å": 0.25, "initial-state_shift_in_r²SCAN_eV": 0.27, "of_which_the_change_from_the_perfect_film_eV": 0.28, "shift_with_the_hole_eV": {"r²SCAN": -0.08, "LAK": -0.04, "HSE06": -0.17}}, {"line": "Ga 2p of atom 22", "is": "a metal with a share of the trapped electrons", "neighbours": "O at 1.94, 1.94 and 2.02 Å; nearest metal Zn at 2.43 Å", "from_the_defect_Å": 1.6, "in_the_perfect_film": "O at 1.77, 1.83, 1.86 and 1.91 Å; nearest metal Ga at 2.93 Å", "moved_from_there_Å": 0.34, "s_electrons_gained_in_r²SCAN": 0.16, "initial-state_shift_in_r²SCAN_eV": -0.16, "of_which_the_change_from_the_perfect_film_eV": -0.07, "shift_with_the_hole_eV": {"r²SCAN": -0.62, "LAK": -0.58, "HSE06": -0.67}}, {"line": "Zn 2p of atom 44", "is": "a metal with a share of the trapped electrons", "neighbours": "O at 1.98, 2.04 and 2.14 Å; nearest metal Ga at 2.43 Å", "from_the_defect_Å": 1.54, "in_the_perfect_film": "O at 1.93, 1.95, 1.96 and 2.09 Å; nearest metal Zn at 2.80 Å", "moved_from_there_Å": 0.48, "s_electrons_gained_in_r²SCAN": 0.06, "initial-state_shift_in_r²SCAN_eV": 0.13, "of_which_the_change_from_the_perfect_film_eV": 0.46, "shift_with_the_hole_eV": {"r²SCAN": -0.3, "LAK": -0.3, "HSE06": -0.38}}], "other_atoms_within_4_Å": {"columns": "the atom (and its neighbours), its distance from the defect in Å, its initial-state shift in r²SCAN, and the change in that from the perfect film, in eV", "rows": ["O 80 (GaZn3) 2.36 -0.24 0.00", "Zn 56 (4 O) 2.44 -0.05 -0.13", "Zn 28 (4 O) 2.46 -0.10 -0.15", "O 113 (Ga2Zn2) 2.57 0.56 -0.26", "O 107 (Ga3) 2.61 0.17 -0.17", "O 108 (GaZn3) 2.62 -0.42 -0.09", "O 141 (GaZn3) 2.77 0.02 -0.07", "O 105 (GaZn2) 2.79 -0.79 0.01", "Ga 20 (4 O) 2.86 0.26 -0.09", "O 92 (Ga2Zn) 2.87 -0.13 -0.20", "O 128 (GaZn3) 2.88 -0.23 -0.01", "Zn 58 (5 O) 2.96 -0.11 0.01", "Ga 14 (4 O) 3.04 -0.28 -0.09", "O 131 (Ga2Zn) 3.08 -0.18 -0.25", "Ga 8 (5 O) 3.16 -0.16 0.01", "O 98 (Zn4) 3.28 -0.27 -0.34", "O 153 (GaZn3, was GaZn2) 3.33 -0.10 -0.31", "O 91 (GaZn2) 3.45 -0.24 -0.06", "Zn 65 (4 O) 3.59 -0.29 0.01", "O 139 (Ga2Zn2) 3.63 0.04 -0.03", "Zn 64 (4 O) 3.70 -0.14 -0.15", "Zn 49 (4 O) 3.78 -0.46 -0.05", "Zn 37 (5 O) 3.91 0.00 -0.05"]}, "initial-state_shifts_in_r²SCAN_of_the_cell's_83_O": {"mean_change_from_the_perfect_film_of_the_14_within_4_Å_eV": -0.16, "greatest_eV": {"here": 0.72, "at_the_same_sites_in_the_perfect_film": 0.82}, "number_over_+0.8_eV": {"here": 0, "at_the_same_sites_in_the_perfect_film": 1}}, "rough_addition_to_the_shifts_beside_the_defect_if_it_were_alone,_with_no_background_or_free_carriers,_as_a_point_charge_in_the_film's_calculated_static_permittivity_eV": -0.25, "mean_seconds_for_one_hole_on_16_vCPUs,_with_the_last_two_starting_from_r²SCAN's_orbitals": {"the start in PBEsol": 209, "r²SCAN": 276, "LAK": 280, "HSE06": 2190}, "run_times": ["r²SCAN ground state, with core levels and field gradients, in VASP, 2 runs (156 atoms): 606 to 636 s each on 16 vCPUs (AMD EPYC).", "single points with a core hole in r²SCAN, then LAK, then HSE06, in VASP, 4 runs (156 atoms): 2,187 to 3,651 s each on 16 vCPUs (AMD EPYC, Intel Xeon).", "LAK ground state, with core levels and field gradients, in VASP (156 atoms): 862 s on 16 vCPUs (AMD EPYC).", "HSE06 ground state, with core levels and field gradients, in VASP (156 atoms): 3,550 s on 16 vCPUs (Intel Xeon)."]}